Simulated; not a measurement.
{"formula": "Sr5AgAu2", "space_group": "I4/mcm", "property": "plasma frequency and Fermi velocity", "method": {"name": "r²SCAN", "program": "The DFT code and BoltzTraP2 26.3.1", "known_error": "In our tests on 28 metals, its plasma frequencies missed the measured ones by 13% in the median and were mostly too high, most of all in the magnets Fe and FeSn, at 1.7 and 2.6 times the measured."}, "notes": ["BoltzTraP2 interpolated the bands from 1881 irreducible k-points. The sums over the Fermi surface are at 300 K, without spin–orbit coupling. The plasma frequency is Drude's, unscreened. All electrons are taken to have one mean free path λ, which isn't calculated. Correlations that make electrons heavier are left out."], "values": {"plasma_frequency_eV": 2.32, "rms_fermi_velocity_1e5_m_per_s": 3.4, "resistivity_times_mean_free_path_1e-16_ohm_m2": 33.8, "lowest_plasma_frequency_eV": 2.06, "highest_plasma_frequency_eV": 2.43, "resistivity_times_mean_free_path_along_best_axis_1e-16_ohm_m2": 31.1, "resistivity_times_mean_free_path_along_worst_axis_1e-16_ohm_m2": 41.1}, "structure": {"cell": {"a": 8.361, "c": 15.738}, "sites": [["Sr", "4c", 0, 0, 0], ["Sr", "16l", 0.1688, 0.6688, 0.1402], ["Ag", "4a", 0, 0, 0.25], ["Au", "8h", 0.3743, 0.8743, 0]], "relaxed_in": "r²SCAN", "starting_structure": "a calculated one from the Alexandria database"}, "ground_state": {"method": "r²SCAN", "program": "dft", "energy_above_hull_meV_per_atom": 3, "magnetic_order": "none"}, "notes_on_the_results": {"notes": ["The plasma frequency is 2.43 eV in the ab plane and 2.06 along c, with a root mean square of 2.32. On their own k-mesh, these sums have 0.61 states per eV and atom at the Fermi level.", "The resistivity times λ is 31.1 × 10⁻¹⁶ Ω m² in the ab plane and 41.1 along c, with a harmonic mean of 33.8."]}, "run_times": {"this_property": ["r²SCAN single point with band energies, 12 runs (16 atoms, 5×5×5 k-mesh): from 10 s (bands at 20 k-points) to 83 s (bands at 940 k-points) on 16 vCPUs (AMD EPYC), summing to 9.0 min.", "BoltzTraP2, band interpolation and Boltzmann transport, 6 runs (16 atoms, 9 bands): from 3 s (20 irreducible k-points) to 28 s (1,881 irreducible k-points) on 4 vCPUs (Intel Xeon), summing to 46 s.", "Together these used 2.5 vCPU-hours."]}}